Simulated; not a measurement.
{"formula": "Ba2CaBiO5", "space_group": "Cmc2_1", "property": "optical response and colour of a metal", "method": {"name": "r²SCAN", "program": "dft", "known_error": "In our tests on 21 metals, its reflectance near 633 nm missed the measured one by 4 percentage points in the median, but by 19 to 28 in copper, TiN and AuAl₂, and in an earlier test by 38 in VN."}, "notes": ["The spectrum is that of independent particles, without local fields or spin–orbit coupling. The free electrons' damping isn't calculated, but taken as 0.1 eV. The transitions between bands are smeared by 0.1 eV, and their lifetimes, which would smooth peaks and dips, are left out.", "A reflectance is a flat surface's at normal incidence, and the colour is that of its mirror reflection in daylight. They and ε are means over polarisations. The film is free-standing and has that mean ε, and the sunlight is AM1.5G. The sphere is far smaller than the wavelength, and a value for a range is a mean over photon energy. The dip is the lowest clear local minimum from 390 to 750 nm, and its place is only rough.", "The lowest plasmon is taken as the first energy at which ε₁ rises through zero with an ε₂ under 2, or under 5 if that zero is sharp. The strongest peak of energy loss can lie far higher."], "caution": "Some of these results are doubtful; see the notes after them.", "values": {"unscreened_plasma_energy_of_free_electrons_eV": 1.62, "least_unscreened_plasma_energy_over_polarisations_eV": 0.37, "polarisation_of_plasmon_and_onset": "along a", "lowest_plasmon_eV": 1.17, "interband_onset_eV": 1.15, "width_of_clear_window_above_plasmon_eV": 0.0, "reflectance_percent": {"450 nm": 13, "550 nm": 12, "633 nm": 10, "650 nm": 10}, "permittivity_at_633_nm": {"ε1": 3.8, "ε2": 0.47}, "dip_in_reflectance": {"wavelength_nm": 650, "reflectance_percent": 10}, "interband_ε2": {"0.5 eV": 0.0, "0.75 eV": 0.0, "1 eV": 0.04, "1.25 eV": 0.76, "1.5 eV": 0.57, "2 eV": 0.36, "3 eV": 0.73, "5 eV": 2.7}, "colour_CIELAB": {"L*": 41, "a*": -3, "b*": -3, "C*": 4}, "sunlight_absorbed_by_an_opaque_piece_percent": 83, "daylight_through_a_10_nm_film_percent": 92, "width_of_hyperbolic_range_eV": 0.77, "absorption_of_a_small_sphere_in_water_um2_per_um3": {"400 to 700 nm": 2.9, "700 to 1350 nm": 7.0}, "mean_interband_ε2_from_800_to_2500_nm": 0.29}, "structure": {"cell": {"a": 3.8, "b": 14.558, "c": 11.362}, "sites": [["Ba", "4a", 0, 0.1104, 0], ["Ba", "4a", 0, 0.1479, 0.4017], ["Ca", "4a", 0, 0.222, 0.6765], ["Bi", "4a", 0, 0.4682, 0.2284], ["O", "4a", 0, 0.0558, 0.6451], ["O", "4a", 0, 0.279, 0.0405], ["O", "4a", 0, 0.3234, 0.3054], ["O", "4a", 0, 0.3808, 0.689], ["O", "4a", 0, 0.4916, 0.9042]], "relaxed_in": "r²SCAN", "starting_structure": "a calculated one from the Alexandria database"}, "ground_state": {"method": "r²SCAN", "program": "dft", "energy_above_hull_meV_per_atom": 113, "magnetic_order": "none"}, "notes_on_the_results": {"notes": ["The free electrons' plasma energy is 1.62 eV (2.8 along a, 0.4 along b and 0.4 along c). The plasmon is given for light polarised along a, where the crystal conducts best. With the transitions between bands, the lowest plasmon lies at 1.17 eV, where that polarisation's ε₁ rises through zero and ε₂, with the free electrons' part, is 1.6. By axis, the lowest plasmons are: 1.17 eV along a, none under 8 eV (a zero at 0.14 eV is too damped) along b and none under 8 eV (a zero at 0.17 eV is too damped) along c.", "Up to 8 eV, the mean ε₂ of the transitions between bands has local peaks of 0.77 at 1.3 eV, 0.93 at 2.7 eV, 3.2 at 4.9 eV and 4.9 at 7.0 eV. For light polarised along a, the ε₂ of the transitions between bands first reaches 1 at 1.15 eV. It is over 1 at the plasmon, so no clear window, in which it would stay under 1, opens there.", "At 633 nm, by axis, ε is 1.9 + 0.34i along a, 4.9 + 0.72i along b and 4.5 + 0.36i along c. Depending on the polarisation, it reflects 3% along a, 15% along b and 13% along c, a contrast of 12 points.", "Between 0.5 and 5 eV, a small sphere of it in water absorbs with its most prominent peak at 0.94 eV, where its cross-section for each volume is 36 μm² per μm³ and ε is −3.4 + 0.92i for the polarisation that absorbs most. The sphere's plasmon needs ε₁ near −3.5 and a small ε₂.", "From 0.3 eV, the lowest energy that is looked at, to 1.07 eV the crystal is hyperbolic: ε₁ is negative for one polarisation and positive for another, and in both larger in size than ε₂. The loss matters least at 0.72 eV, where ε is −9.7 + 2.0i along a, 4.8 + 0.04i along b and 4.2 + 0.05i along c. Its upper end is set by the negative ε₁, and just beyond it ε is −0.88 + 1.0i along a.", "Its free electrons move almost only along one direction. Such a metal often opens a gap by a Peierls distortion, which needs a larger cell or less symmetry than the relaxation allows.", "The remaining notes are on the crystal's structure and ground state.", "By the formula's charges, its Bi has a partly filled s shell, so in the real crystal those ions may split into two valences and open a gap. In our tests BaBiO₃, SrBiO₃ and BiO₂ were metals with one Bi site, but had gaps in lower forms with two."]}, "run_times": {"this_property": ["r²SCAN single point with independent-particle optics (18 atoms, 180 k-points, 90-point k-mesh for the optics, 199 bands, k·p interpolation between the k-points): 55 s on 16 vCPUs (AMD EPYC)."]}}